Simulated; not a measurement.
{"formula": "Ga3AlO6", "space_group": "P-1", "property": "point defect", "of": {"defect": "Mg on Al's site"}, "method": {"name": "r²SCAN supercell at one k-point, searched from several starting structures in PBEsol, corrected for its size, and set against HSE06's band edges", "program": "VASP 6.6.1, with our DFT code for the band edges and the permittivity, and pydefect 0.10.1 for the correction", "known_error": "Twenty-four acceptors' levels were 0.26 eV from measured ones on average, and mostly too deep, and localised holes were up to 0.8 eV too deep; formation energies were 0.5 eV off for Schottky and Frenkel pairs, nearly all in halides, and a like calculation of neutral oxygen vacancies was 0.8 eV off."}, "notes": ["Charges from +1 to −1 were calculated, in a supercell of 100 atoms whose images lie 10.4 Å apart. There, at one mean-value k-point, away from Γ, VASP relaxed seven defect structures with PBEsol, and then, with r²SCAN, the best at each charge that the defect held. A relaxation stops, often at its first step in the second functional, once it is predicted to gain under 4 meV more in the first or 8 meV in the second, and that gain is counted. One that runs out of steps may have up to 50 meV left. The size correction (after Kumagai and Oba) uses a static permittivity of 9.2 to 11.9 by axis.", "The remaining notes are on the crystal's structure and ground state.", "The gap in r²SCAN is typically 20 to 30% too narrow, by our tests."], "caution": "Some of these results are doubtful; see the notes after them.", "values": {"host_band_gap_eV": 4.63, "stable_charges": [0, -1], "further_charges_may_be_stable": true, "transition_levels": [{"charges": "0/-1", "above_valence_band_eV": 1.29, "below_conduction_band_eV": 3.35, "kind": "hole localised at the defect"}], "formation_energy_with_fermi_level_at_valence_band_top_eV": {"0": 1.99, "-1": 3.27}, "formation_energy_with_fermi_level_in_mid_gap_eV": 0.96, "growth_for_these_energies": {"favours_the_defect": "most", "chemical_potentials_from_elements_at_0_K_eV": {"Mg": -5.29, "Al": -6.62}, "in_equilibrium_with": ["O₂ gas at 1000 K and 1 bar", "solid Ga₂O₃ from the Materials Project", "solid MgGaAlO₄ from OQMD"]}, "unpaired_electrons": {"0": 1, "-1": 0}, "capture_of_a_carrier": {"charge_before": 0, "captures": "electron", "zero_phonon_line_eV": 3.35, "relaxation_energy_eV": 1.13, "mean_phonon_energy_meV": 60, "huang_rhys_factor": 18.9, "classical_barrier_to_nonradiative_capture_eV": 1.08, "emission_peak_if_radiative_eV": 2.21, "emission_width_at_300_K_eV": 0.68}}, "structure": {"cell": {"a": 6.001, "b": 6.244, "c": 6.498, "alpha": 71.31, "beta": 62.51, "gamma": 76.06}, "sites": [["Ga", "2i", 0.0764, 0.3186, 0.1892], ["Ga", "2i", 0.1054, 0.1787, 0.7049], ["Ga", "2i", 0.401, 0.8149, 0.2957], ["Al", "2i", 0.4206, 0.6808, 0.8207], ["O", "2i", 0.0618, 0.6551, 0.0613], ["O", "2i", 0.1294, 0.9929, 0.248], ["O", "2i", 0.2335, 0.3286, 0.3884], ["O", "2i", 0.2851, 0.6709, 0.6145], ["O", "2i", 0.3706, 0.998, 0.7633], ["O", "2i", 0.4497, 0.352, 0.9365]], "relaxed_in": "r²SCAN", "starting_structure": "an ordered model of a disordered alloy, made by putting other elements into a structure from the Materials Project or the Crystallography Open Database and relaxing it with the learned potential PET-OMat"}, "ground_state": {"method": "r²SCAN", "program": "our DFT code", "energy_above_hull_meV_per_atom": 3, "magnetic_order": "none"}, "notes_on_the_results": {"notes": ["Aligned by the mean electrostatic potential, HSE06's valence-band top lies 0.87 eV below r²SCAN's, and its conduction-band bottom 0.30 eV above r²SCAN's, whose gap is 3.46 eV with the supercell's settings. Unless it is said below, a deep level stays put while those edges move, so its depth changes by that edge's shift.", "At the level (0/−1) the hole is localised on a single O (one with 2 Ga and 1 Mg neighbours). Its energy is taken from the orbital that it empties, in the distorted cell with that orbital filled, since r²SCAN would spread it out, and moves with the valence-band top from r²SCAN to HSE06. It isn't known whether the defect can turn positive, since no starting structure put a second hole into the first one's distortion.", "At a charge of −1, it has 6 O at 1.97 to 2.13 Å, where Al had 6 O at 1.87 to 2.00 Å. At a charge of 0 the defect has the localised hole. 66% of its orbital is on one O, with 18% on another O nearby. The first O's 2 bonds to Ga, of 1.81 Å, lengthen by 0.09 Å, and its bond to Mg, of 1.97 Å, lengthens by 0.11 Å. Farther out, one O at 2.79 Å moves most, by 0.24 Å inwards.", "These energies put the crystal 3 meV per atom above its competing phases of other formulas, which is within the functional's error, so it is taken as level with them, which narrows the chemical potentials' range or fixes them.", "At a charge of 0 the defect can capture an electron from the conduction-band bottom, which frees 3.35 eV. The atoms then move, by 2.1 amu^½ Å in mass-weighted distance, and give 1.13 eV to phonons, so the emission peaks at 2.21 eV. Of that relaxation, 0.34 eV is the correction for the cell's size, mostly for the ions' polarisation beyond it. The motion and its forces are only those within the cell. By the forces that set off that motion, the phonons' mean energy is 60 meV, and so the Huang–Rhys factor is 19. That makes the band 0.61 eV wide at half its height in the cold, and 0.68 eV at 300 K. The two states' parabolas cross 1.1 eV up, which is the classical barrier to capture without light. Any error in HSE06's gap passes into these energies. Stiff modes rule the phonons' mean energy, so the Huang–Rhys factor is a lower bound. In our tests in GaN, this method's emission peaks were 0.15 to 0.9 eV too low.", "By this method a hole also traps itself in the perfect crystal, by 0.68 eV, so no more than the rest of its depth binds it to the defect.", "With the Fermi level at the valence-band top, the formation energy is 3.13 eV at a charge of +1. By these runs that charge is never stable, and in a larger cell the defect may not keep it.", "O₂ is taken as no richer than at 1000 K and 1 bar, and all else is at 0 K. With the Fermi level less than 1.36 eV below the conduction-band bottom its energy is below zero, so it would form until it had pushed the Fermi level back.", "Only the nearest neighbours are listed, so longer bonds may be left out. HSE06 often makes so wide a gap too narrow, by a few tenths of an eV or, in the widest, by over 2 eV, so levels may lie further from one edge or both than is given, and one just inside the true gap may be missed. The edges' error also passes into the formation energies of charged states, and of those with a shallow or localised carrier."]}, "run_times": {"this_property": ["Our DFT code, r²SCAN single point (20 atoms, 48 k-points): 13 s on 4 vCPUs (AMD EPYC).", "Our DFT code, HSE06 single point with band energies (20 atoms, 3×3×3 k-mesh, bands at 2 k-points): 47 s on 16 vCPUs (AMD EPYC).", "Our DFT code, r²SCAN single point with band energies (20 atoms, 100 k-points, bands at 4 k-points): 10 s on 16 vCPUs (AMD EPYC).", "Our DFT code, r²SCAN DFPT Γ-point phonons, permittivity and Born charges with their ground state (20 atoms, 48 k-points, further k-points of its own for the field's response): 53 s on 16 vCPUs (AMD EPYC).", "pydefect, finite-size charge corrections, 15 runs: 2 to 4 s each on 4 vCPUs, summing to 49 s.", "Its runs, timed or not, include those on the perfect crystal, and any on an element, but not those behind its hull of competing phases."]}}